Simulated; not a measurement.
{"formula": "RbHg2I", "space_group": "Cmcm", "property": "spin–orbit splittings at the band edges", "method": {"name": "r²SCAN with spin–orbit coupling", "program": "dft", "known_error": "In our tests on 11 semiconductors with no atom heavier than tellurium, r²SCAN's split-off energies were typically 5% under the measured ones (in Carrier and Wei, arXiv:cond-mat/0403409), while its gaps are usually too narrow, and its spin splittings have had only one test against measurement (Sakano et al., arXiv:1205.3005)."}, "notes": ["The bands, and so the gap, were made self-consistent with spin–orbit coupling, with no atom moved.", "The crystal has an inversion, which with time reversal keeps every level twofold, so no band's spins are split.", "Coordinates of k are in the reciprocal axes of the conventional cell.", "The remaining notes are on the crystal's structure and ground state.", "The gap in r²SCAN+rVV10 is typically 20 to 30% too narrow, by our tests.", "With spin–orbit coupling a gap in r²SCAN+rVV10 is usually too narrow, so it needn't be nearer the real one than the gap without."], "caution": "The crystal's structure or ground state is in some doubt; see the notes after the results.", "values": {"r²SCAN_gap_without_the_coupling_eV": 1.44, "r²SCAN_gap_with_the_coupling_eV": 1.33, "valence_top_at": "Γ", "conduction_bottom_at": "near k = (0.51, 0.03, 0.36)", "valence_spin_splitting_meV": 0, "valence_spin_splitting_coefficient_α_eV_Å": 0, "conduction_spin_splitting_meV": 0, "conduction_spin_splitting_coefficient_α_eV_Å": 0}, "structure": {"cell": {"a": 5.048, "b": 23.417, "c": 5.051}, "sites": [["Rb", "4c", 0, 0.1706, 0.25], ["Hg", "4c", 0, 0.5447, 0.25], ["Hg", "4c", 0, 0.9544, 0.25], ["I", "4c", 0, 0.3258, 0.25]], "relaxed_in": "r²SCAN+rVV10", "starting_structure": "a calculated one from the Alexandria database"}, "ground_state": {"method": "r²SCAN+rVV10", "program": "dft", "energy_above_hull_meV_per_atom": 90, "magnetic_order": "none"}, "notes_on_the_results": {"notes": ["Without the coupling, the valence edge at Γ has three levels within 296 meV. With it, the second pair of levels there lies 5.4 meV lower than the first, and the third 202 meV lower. The closest fit to one threefold level has a split-off energy of under 1 meV. That doesn't count as a value, since the fit misses one of the levels by 63 meV.", "Without the coupling, the conduction edge isn't a threefold level that lies clear of the other bands, so it gets no split-off energy.", "The remaining notes are on the crystal's structure and ground state.", "The crystal's relaxation began in space group P2_1/m with 8 atoms in the primitive cell, and ended within 0.03 Å of the higher symmetry of space group Cmcm.", "The crystal's strongest bonds, judged by their lengths, formed layers before its relaxation, and now form a three-dimensional network."]}, "run_times": {"this_property": ["r²SCAN single point, 2 runs (8 atoms): 11 s (40 k-points) and 29 s (140 k-points) on 4 vCPUs (Intel Xeon).", "r²SCAN single point with band energies (8 atoms, 40 k-points, bands at 92 k-points): 15 s on 16 vCPUs (Intel Xeon).", "r²SCAN single point with band energies, 4 runs (8 atoms, 40 k-points): from 16 s (bands at 15 k-points) to 25 s (bands at 56 k-points) on 4 vCPUs (Intel Xeon), summing to 79 s.", "r²SCAN+SOC single point with band energies (8 atoms, 40 k-points, with a search for the band edges over many further k-points): 18 s on 16 vCPUs (Intel Xeon).", "Together these used 17 vCPU-minutes."]}}